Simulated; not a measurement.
{"material": "amorphous SiO₂/largely crystalline HfO₂ with an oxide layer of 75% Y and 25% Mo", "family": "dipole layers between amorphous silica and largely crystalline hafnia", "design": {"dopant": "Y", "codopant": "Mo", "share": 25}, "added_cations_1e14_per_cm2": {"Mo": 1.81, "Y": 5.44}, "method": "Learned potentials made this structure. NEP89 quenched the two films, and PET-MAD relaxed them, and then, with every mass set to 25 u, melted the middle of the stack at 5000 K, held it at 3200 K for 4.5 ps, cooled it to 1400 K in 9 ps and then to 100 K, and relaxed it. r²SCAN at 500 eV (PAW, Γ point, dipole correction) then relaxed it for up to 12 steps, towards 0.12 eV/Å. Atoms tagged 0 stayed where the potentials put them, and those tagged 2 moved as one body. The undoped stacks' and crystalline oxides' values were calculated beforehand in the DFT code, with the same PAW files. A threshold shift is the vacuum step of a blank, which is the same stack with a layer of HfO₂, less this stack's.", "check_against_measurements": "This method missed its check: for six elements, differences between mean shifts were 0.32 V off, where 0.25 was allowed and predicting no change gives 0.44. That supports a large change's direction, and not its size. The other quantities are unchecked. No measured shift was compared for Mo. Measured with Y alone, in other stacks: −0.14 V for 0.1 nm of its oxide, and −0.22 V for 0.7 nm (Zheng et al., IEEE Transactions on Electron Devices, 2022).", "limits": "There is no silicon channel, gate metal or fixed charge, and the layer was put at the interface by hand. The potentials have no explicit long-range electrostatics. PET-MAD's energies favour large dipoles more than r²SCAN's do, so it probably exaggerates differences between layers. The slab's free faces can set its gap. The melt's height is fixed by an assumed volume for each oxide, which the added thickness mostly repeats.", "note": "This is one small glass. Its step scatters from glass to glass by 0.6 to 1.2 V, depending on the layer, so only the mean of many is a prediction. A state's shares are as the DFT code divides it among the atoms, and another division would give other shares.", "zero_of_the_shifts": "The blank only adds HfO₂ to HfO₂, which should shift nothing, yet its vacuum step lies 0.26 ± 0.05 V from that of the stack with no layer, for an unknown cause. So the zero of these shifts is unsure by about that much, and those from the blank were mostly more negative than the measured ones.", "threshold_shift_of_all_cells_V": {"mean": -0.419, "standard_error": 0.08, "cells": 128, "mean_from_the_stack_with_no_layer": -0.154}, "r2SCAN": {"vacuum_step_hafnia_less_silica_eV": -1.187, "slab_gap_eV": 2.478, "highest_filled_state_shares": {"O": 0.96, "Si": 0.0, "Hf": 0.04, "Y": 0.0, "Mo": 0.0}, "lowest_empty_state_shares": {"O": 0.37, "Si": 0.01, "Hf": 0.03, "Y": 0.02, "Mo": 0.57}, "threshold_shift_V": -0.227, "largest_force_left_eV_per_angstrom": 0.118, "dopants": {"Mo": {"effective_coordination_number": 4.11, "oxygen_bond_angstrom": 1.791, "share_of_its_oxygens_on_Si": 0.22, "share_of_its_oxygens_on_Hf": 0.11}, "Y": {"effective_coordination_number": 5.31, "oxygen_bond_angstrom": 2.232, "share_of_its_oxygens_on_Si": 0.19, "share_of_its_oxygens_on_Hf": 0.65}}, "Si_O_Si_bridges": 45, "oxygens_on_one_Si": 6, "O_O_bonds": 0}, "structure_from_the_learned_potentials": {"cell_angstrom": [10.5, 10.5, 30.0], "elements": "O O O O O Si Si O Si Si Si O Si Si O O O Si O Si Si O O Si Si Si O O O O O Si O O O O O O O O Si O O O Si O O O O O O O O Si O O O Si Si O Si Si Si O Si O Si O O O O O Hf O O O Hf O Hf O O O O O O O Hf O O O Hf Hf O O O O Hf O O O O O O Hf Hf O Hf O Hf O O Hf O O Hf Hf O O Hf O Hf O Hf O Hf O Hf O O Hf O Hf O O Hf O O O O O O O Hf Hf O O Y Y Y O O O Mo O Y O O Y O Y O O O Mo O O O", "tags": "10101100000011110010110100110001001100111010000101011100101101001011011021122222121211221221222121211111111222211122211221121112221212122121121111111111111111111111111", "positions_angstrom": [[0.106, 7.476, 11.119], [6.463, 9.793, 5.426], [8.675, 6.168, 12.581], [7.145, 3.904, 5.807], [5.641, 3.61, 14.074], [9.33, 0.768, 9.188], [5.062, 9.721, 6.264], [4.737, 3.018, 6.35], [2.286, 0.317, 6.344], [1.471, 7.931, 7.613], [6.609, 5.971, 8.699], [3.157, 4.156, 8.08], [1.304, 6.429, 11.572], [8.052, 5.294, 11.341], [1.345, 8.236, 9.157], [8.599, 6.244, 15.097], [5.326, 6.929, 8.325], [5.747, 4.28, 6.542], [2.418, 7.33, 12.347], [3.699, 2.698, 7.54], [0.532, 8.872, 10.377], [5.022, 3.252, 11.242], [3.79, 0.089, 5.708], [5.613, 4.158, 12.45], [8.681, 3.822, 6.375], [6.807, 9.943, 8.694], [9.881, 9.935, 9.979], [4.191, 8.616, 10.92], [4.597, 8.189, 6.154], [6.177, 4.528, 8.093], [0.676, 4.201, 8.719], [4.048, 2.312, 10.347], [8.748, 3.639, 7.995], [8.982, 10.395, 5.487], [9.254, 4.637, 10.466], [6.428, 7.66, 12.18], [1.889, 9.407, 7.056], [8.011, 6.479, 7.979], [9.794, 2.149, 9.902], [7.691, 0.731, 9.182], [2.139, 4.31, 9.378], [4.516, 2.015, 8.759], [7.195, 4.166, 12.122], [9.978, 0.842, 7.703], [9.97, 1.032, 6.087], [5.452, 10.163, 7.803], [8.366, 7.775, 5.664], [2.582, 3.033, 10.288], [2.732, 6.909, 7.361], [1.652, 9.605, 11.286], [0.962, 0.732, 5.48], [3.451, 9.706, 13.148], [3.911, 1.001, 11.287], [2.918, 8.797, 11.914], [9.45, 2.54, 5.728], [2.49, 1.681, 7.217], [7.21, 1.586, 15.013], [7.912, 9.303, 6.005], [5.768, 8.781, 11.306], [6.572, 8.986, 9.934], [9.066, 6.73, 6.719], [5.747, 2.152, 14.822], [4.341, 6.862, 7.015], [4.889, 5.607, 6.11], [4.507, 0.351, 12.659], [9.337, 5.275, 6.037], [9.738, 3.657, 9.275], [5.912, 10.157, 12.234], [0.046, 7.358, 7.049], [2.045, 5.612, 10.36], [6.994, 5.922, 10.258], [7.828, 9.237, 7.639], [9.513, 9.361, 23.034], [0.964, 7.166, 18.196], [0.733, 5.736, 15.512], [0.126, 0.612, 22.754], [6.845, 7.611, 24.125], [5.693, 2.361, 24.564], [4.254, 2.359, 23.044], [2.885, 9.353, 24.506], [9.307, 9.261, 20.895], [0.441, 5.862, 24.57], [9.627, 3.872, 14.225], [5.694, 5.865, 24.564], [3.416, 7.248, 15.957], [1.418, 2.667, 20.363], [6.845, 4.112, 24.13], [2.884, 5.856, 24.518], [6.608, 1.269, 19.288], [0.127, 4.11, 22.757], [9.51, 2.362, 23.037], [2.67, 7.593, 20.447], [2.848, 0.61, 22.559], [5.374, 4.109, 22.748], [2.885, 2.352, 24.523], [5.948, 7.628, 15.145], [9.512, 5.862, 23.033], [4.214, 4.049, 18.909], [0.442, 2.359, 24.574], [6.763, 9.514, 20.688], [4.008, 9.436, 20.771], [9.131, 2.213, 20.789], [3.846, 2.388, 21.01], [0.301, 2.616, 18.58], [2.803, 4.102, 20.482], [6.752, 5.823, 20.247], [5.128, 7.96, 16.884], [5.375, 7.608, 22.739], [4.256, 5.858, 23.044], [2.851, 7.597, 22.558], [8.132, 2.365, 24.502], [10.417, 5.856, 19.351], [1.481, 5.953, 20.663], [4.053, 5.882, 20.897], [1.593, 7.607, 24.143], [1.592, 4.106, 24.15], [8.101, 4.111, 22.545], [0.736, 0.729, 19.101], [3.55, 2.825, 17.418], [8.101, 0.616, 22.545], [6.842, 0.612, 24.127], [1.63, 2.329, 16.946], [2.402, 0.742, 20.375], [8.132, 9.362, 24.495], [5.17, 5.921, 19.081], [5.593, 5.95, 17.136], [5.334, 10.131, 19.345], [2.849, 4.099, 22.566], [0.442, 9.359, 24.571], [4.258, 9.358, 23.036], [5.593, 9.902, 17.317], [1.594, 0.607, 24.145], [8.63, 10.287, 18.511], [0.129, 7.612, 22.749], [2.178, 6.085, 17.011], [5.694, 9.361, 24.557], [8.133, 5.865, 24.497], [1.578, 9.204, 20.303], [8.103, 7.609, 22.542], [9.434, 4.179, 18.835], [5.913, 7.937, 18.945], [5.372, 0.611, 22.742], [8.213, 0.437, 20.373], [7.726, 7.678, 20.401], [1.546, 4.509, 18.473], [0.705, 5.478, 12.73], [10.472, 9.166, 18.768], [7.623, 7.838, 13.834], [4.727, 5.662, 14.91], [9.214, 5.829, 20.978], [4.797, 5.478, 12.77], [5.118, 2.276, 16.344], [9.965, 5.585, 14.193], [0.134, 0.467, 14.272], [0.075, 2.312, 15.402], [9.031, 7.375, 18.954], [10.18, 8.056, 13.974], [7.938, 4.01, 20.397], [3.284, 4.48, 16.246], [7.413, 0.855, 17.069], [3.643, 0.949, 18.788], [9.421, 2.055, 17.091], [4.695, 1.299, 13.927], [10.141, 9.445, 15.058], [0.573, 9.285, 16.514], [3.503, 7.082, 18.571], [8.414, 9.552, 15.455]]}, "structure_after_r2SCAN": {"cell_angstrom": [10.5, 10.5, 30.0], "elements": "O O O O O Si Si O Si Si Si O Si Si O O O Si O Si Si O O Si Si Si O O O O O Si O O O O O O O O Si O O O Si O O O O O O O O Si O O O Si Si O Si Si Si O Si O Si O O O O O Hf O O O Hf O Hf O O O O O O O Hf O O O Hf Hf O O O O Hf O O O O O O Hf Hf O Hf O Hf O O Hf O O Hf Hf O O Hf O Hf O Hf O Hf O Hf O O Hf O Hf O O Hf O O O O O O O Hf Hf O O Y Y Y O O O Mo O Y O O Y O Y O O O Mo O O O", "tags": "10101100000011110010110100110001001100111010000101011100101101001011011021122222121211221221222121211111111222211122211221121112221212122121121111111111111111111111111", "positions_angstrom": [[0.026, 7.402, 11.073], [6.463, 9.793, 5.426], [8.561, 6.009, 12.572], [7.145, 3.904, 5.807], [5.811, 3.344, 14.007], [9.326, 0.76, 9.186], [5.062, 9.721, 6.264], [4.737, 3.018, 6.35], [2.286, 0.317, 6.344], [1.471, 7.931, 7.613], [6.609, 5.971, 8.699], [3.157, 4.156, 8.08], [1.213, 6.352, 11.546], [8.025, 5.187, 11.278], [1.326, 8.221, 9.156], [8.544, 5.905, 15.082], [5.326, 6.929, 8.325], [5.747, 4.28, 6.542], [2.327, 7.214, 12.366], [3.699, 2.698, 7.54], [0.471, 8.813, 10.366], [5.038, 2.964, 11.282], [3.79, 0.089, 5.708], [5.717, 3.906, 12.4], [8.681, 3.822, 6.375], [6.807, 9.943, 8.694], [9.858, 9.916, 9.966], [4.134, 8.509, 10.932], [4.597, 8.189, 6.154], [6.177, 4.528, 8.093], [0.676, 4.201, 8.719], [3.971, 2.221, 10.328], [8.748, 3.639, 7.995], [8.982, 10.395, 5.487], [9.278, 4.658, 10.409], [6.422, 7.782, 12.221], [1.889, 9.407, 7.056], [8.011, 6.479, 7.979], [9.805, 2.14, 9.898], [7.689, 0.734, 9.174], [2.139, 4.322, 9.364], [4.516, 2.015, 8.759], [7.255, 3.924, 11.921], [9.978, 0.842, 7.703], [9.97, 1.032, 6.087], [5.452, 10.163, 7.803], [8.366, 7.775, 5.664], [2.578, 3.066, 10.293], [2.732, 6.909, 7.361], [1.575, 9.49, 11.324], [0.962, 0.732, 5.48], [3.36, 9.596, 13.138], [3.605, 0.906, 11.204], [2.848, 8.665, 11.914], [9.45, 2.54, 5.728], [2.49, 1.681, 7.217], [6.963, 1.0, 14.759], [7.912, 9.303, 6.005], [5.703, 8.821, 11.301], [6.523, 8.999, 9.93], [9.066, 6.73, 6.719], [5.643, 1.858, 14.687], [4.341, 6.862, 7.015], [4.889, 5.607, 6.11], [4.277, 0.32, 12.57], [9.337, 5.275, 6.037], [9.75, 3.64, 9.256], [5.722, 10.264, 12.109], [0.046, 7.358, 7.049], [2.026, 5.624, 10.328], [6.965, 5.904, 10.265], [7.828, 9.237, 7.639], [9.207, 8.918, 22.848], [0.838, 6.765, 18.135], [0.653, 5.332, 15.409], [-0.18, 0.169, 22.568], [6.538, 7.168, 23.938], [5.387, 1.918, 24.378], [3.948, 1.916, 22.858], [2.579, 8.91, 24.32], [9.051, 8.819, 20.695], [0.135, 5.419, 24.384], [9.533, 3.585, 14.008], [5.388, 5.422, 24.378], [3.284, 6.848, 15.823], [1.167, 2.233, 20.135], [6.539, 3.669, 23.944], [2.578, 5.413, 24.332], [6.426, 0.914, 19.125], [-0.18, 3.667, 22.571], [9.204, 1.919, 22.85], [2.374, 7.154, 20.244], [2.542, 0.167, 22.373], [5.067, 3.666, 22.562], [2.579, 1.909, 24.337], [5.858, 7.233, 15.127], [9.206, 5.419, 22.846], [4.012, 3.618, 18.774], [0.135, 1.916, 24.388], [6.533, 9.122, 20.498], [3.756, 9.044, 20.548], [8.891, 1.782, 20.666], [3.566, 1.933, 20.822], [0.159, 2.186, 18.294], [2.532, 3.667, 20.304], [6.53, 5.383, 20.118], [4.962, 7.556, 16.824], [5.069, 7.165, 22.552], [3.95, 5.415, 22.857], [2.545, 7.154, 22.372], [7.826, 1.922, 24.316], [10.176, 5.411, 19.157], [1.221, 5.496, 20.495], [3.776, 5.46, 20.718], [1.287, 7.164, 23.957], [1.286, 3.664, 23.964], [7.795, 3.668, 22.359], [0.583, 0.304, 18.836], [3.46, 2.405, 17.265], [7.795, 0.173, 22.358], [6.536, 0.169, 23.941], [1.543, 1.959, 16.725], [2.181, 0.318, 20.176], [7.826, 8.919, 24.308], [4.957, 5.491, 18.976], [5.432, 5.525, 17.04], [5.128, 9.787, 19.188], [2.543, 3.656, 22.38], [0.136, 8.916, 24.385], [3.952, 8.915, 22.85], [5.459, 9.505, 17.194], [1.288, 0.164, 23.959], [8.47, 9.942, 18.33], [-0.177, 7.169, 22.563], [2.058, 5.68, 16.893], [5.387, 8.918, 24.371], [7.827, 5.422, 24.31], [1.315, 8.792, 20.174], [7.797, 7.166, 22.356], [9.24, 3.698, 18.635], [5.749, 7.498, 18.829], [5.065, 0.168, 22.556], [7.99, 0.028, 20.204], [7.494, 7.258, 20.205], [1.354, 4.1, 18.296], [0.61, 5.319, 12.629], [10.263, 8.744, 18.606], [7.553, 7.588, 13.907], [4.654, 5.296, 14.851], [8.98, 5.386, 20.77], [4.943, 5.25, 12.713], [5.125, 1.998, 16.247], [9.873, 5.3, 14.102], [0.166, 0.098, 14.113], [0.079, 2.007, 15.104], [8.804, 6.937, 18.746], [10.16, 7.701, 13.942], [7.722, 3.553, 20.199], [3.177, 4.093, 16.118], [7.288, 0.466, 16.86], [3.462, 0.581, 18.581], [9.348, 1.648, 16.734], [4.37, 1.319, 13.821], [10.163, 9.122, 14.979], [0.603, 8.922, 16.42], [3.354, 6.704, 18.415], [8.428, 9.235, 15.401]]}, "run_times": ["melt and quench of 2 cells with the learned potential PET-MAD, 64 runs (167 atoms): 3,238 to 5,527 s each on 4 vCPUs (AMD EPYC, Intel Xeon).", "r²SCAN relaxation, 128 runs (167 atoms): 131 to 953 s each on 16 vCPUs (AMD EPYC, Intel Xeon).", "HSE06 single point, 4 runs (167 atoms): 482 to 805 s each on 16 vCPUs (AMD EPYC, Intel Xeon)."]}